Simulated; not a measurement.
{"formula": "Gd3Mg3InGa2", "space_group": "P-62m", "property": "relaxed structure and formation energy", "method": {"name": "r²SCAN", "program": "dft", "known_error": "On alloys and other crystals with few anions or none in our tests, it missed measured formation enthalpies by 0.05 eV per atom and volumes by 1.5% on average. Its competing phases and elements may have used any of our builds. Put on one zero, their energies agreed within 0.13 meV per atom in nine of ten, but about one magnetic run in fifty ended in another state."}, "notes": ["A learned potential took the relaxation's first steps, and DFT finished it. No distortion of lower symmetry was looked for, except any that an order of spins or orbitals brings, so the crystal may be unstable against one.", "The hull is built from a list of measured and predicted phases of these elements, in the same method. Most of those were relaxed by a learned potential and then loosely by DFT, which in a few left the potential's cell as it was.", "The states at the Fermi level are averaged over about 0.1 eV.", "Our list of phases has no other structure of this formula, so none was compared.", "r²SCAN can choose the wrong magnetic order in a metal."], "values": {"formation_energy_eV_per_atom": -0.518, "energy_above_hull_meV_per_atom": 0, "cohesive_energy_eV_per_atom": 3.33, "band_gap_eV": 0.0, "states_at_fermi_level_per_eV_per_atom": 0.12, "unenhanced_sommerfeld_coefficient_mJ_per_K2_per_mol_of_atoms": 0.28, "density_g_per_cm3": 6.17, "volume_Å3_per_atom": 23.88, "magnetic_order": "antiferromagnetic", "kind_of_order_is_decided_in_this_method": true, "net_moment_μB_per_formula_unit": 0.0, "dimensions_of_bonding": 3, "is_polar": false, "nearest_neighbours_Å": {"Mg–Ga": 2.82, "Mg–In": 2.93, "Gd–Ga": 3.16}, "neighbours": {"Gd": "4 Ga at 3.16 Å, 1 In at 3.22 Å, 6 Mg (2 at 3.25 and 4 at 3.61 Å) and 4 Gd at 3.77 Å", "Mg": "2 Ga at 2.82 Å, 2 In at 2.93 Å, 2 Mg at 3.18 Å and 6 Gd (2 at 3.25 and 4 at 3.61 Å)", "In": "6 Mg at 2.93 Å and 3 Gd at 3.22 Å", "Ga": "3 Mg at 2.82 Å and 6 Gd at 3.16 Å"}, "lowest_mixture_of_other_formulas": [{"formula": "GdMgGa", "space_group": "P-62m", "share_of_atoms": 0.667, "formation_energy_eV_per_atom": -0.533, "structure_is_from": "the Materials Project"}, {"formula": "GdMgIn", "space_group": "P-62m", "share_of_atoms": 0.333, "formation_energy_eV_per_atom": -0.485, "structure_is_from": "the Materials Project"}], "energy_above_that_mixture_meV_per_atom": -1}, "structure": {"cell": {"a": 7.37, "c": 4.569}, "sites": [["Gd", "3f", 0.4369, 0, 0], ["Mg", "3g", 0.7512, 0, 0.5], ["In", "1a", 0, 0, 0], ["Ga", "2d", "1/3", "2/3", 0.5]], "relaxed_in": "r²SCAN", "before_relaxation": {"source": "a calculated one from the Open Quantum Materials Database", "space_group": "P-62m", "cell": {"a": 7.368, "c": 4.573}, "sites": [["Gd", "3f", 0.4363, 0, 0], ["Mg", "3g", 0.7507, 0, 0.5], ["In", "1a", 0, 0, 0], ["Ga", "2d", "1/3", "2/3", 0.5]]}}, "notes_on_the_results": {"notes": ["The formation energy is relative to ferromagnetic hcp Gd, hcp Mg, tetragonal In and α-Ga.", "It has no gap, as the valence and conduction bands overlap, by at least 0.37 eV."]}, "run_times": {"relaxation_and_ground_state": ["The learned potential PET-OMat, first guess at the structure, which DFT may not use (9 atoms): 10 s on 4 vCPUs (AMD EPYC).", "r²SCAN single point, 7 runs (9 atoms, spin-polarised): from 8 s (45 k-points) to 1.7 min (539 k-points) on 4 vCPUs, summing to 4.7 min.", "r²SCAN single point, 10 runs (spin-polarised): from 12 s (18 atoms, 135 k-points, light settings) to 88 s (18 atoms, 264 k-points) on 16 vCPUs, summing to 6.3 min.", "r²SCAN relaxation, 3 runs (spin-polarised, 4 steps): from 14 s (9 atoms, 200 k-points) to 2.3 min (18 atoms, 264 k-points) on 16 vCPUs, summing to 2.9 min.", "r²SCAN single point with band energies, 3 runs (18 atoms, 264 k-points, spin-polarised): from 90 s (bands at 14 k-points) to 1.9 min (bands at 127 k-points) on 16 vCPUs (Intel Xeon), summing to 5.0 min.", "Together these used 4.1 vCPU-hours."]}}